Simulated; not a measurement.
{"formula": "YAl3(BO3)4", "space_group": "R32", "property": "point defect", "of": {"defect": "B vacancy", "site": ["B", "9e", 0.557, 0, 0.5]}, "method": {"name": "r²SCAN supercell at one k-point, searched from several starting structures in PBEsol, corrected for its size, and set against HSE06's band edges", "program": "VASP 6.6.1, with our DFT code for the band edges and the permittivity, and pydefect 0.10.1 for the correction", "known_error": "This sort of defect wasn't checked systematically, but donors' levels deeper than 0.1 eV were 0.4 eV from measured ones on average, and anion vacancies' 0.6 eV; formation energies were 0.5 eV off for Schottky and Frenkel pairs, nearly all in halides, and a like calculation of neutral oxygen vacancies was 0.8 eV off."}, "notes": ["The remaining notes are on the crystal's structure and ground state.", "The gap in r²SCAN is typically 20 to 30% too narrow, by our tests."], "caution": "Some of these results are doubtful; see the notes after them.", "structure": {"cell": {"a": 9.286, "c": 7.225}, "sites": [["Y", "3a", 0, 0, 0], ["Al", "9d", 0.4442, 0, 0], ["B", "3b", 0, 0, 0.5], ["B", "9e", 0.557, 0, 0.5], ["O", "9e", 0.1488, 0, 0.5], ["O", "9e", 0.4087, 0, 0.5], ["O", "18f", 0.0331, 0.816, 0.1881]], "relaxed_in": "r²SCAN", "starting_structure": "a calculated one from the Materials Project"}, "values": {"host_band_gap_eV": 7.37, "stable_charges": [2, 1, -1, -2, -3], "further_charges_may_be_stable": true, "transition_levels": [{"charges": "+2/+1", "above_valence_band_eV": 0.91, "below_conduction_band_eV": 6.46}, {"charges": "+1/-1", "above_valence_band_eV": 2.32, "below_conduction_band_eV": 5.05}, {"charges": "-1/-2", "above_valence_band_eV": 3.47, "below_conduction_band_eV": 3.9}, {"charges": "-2/-3", "above_valence_band_eV": 3.75, "below_conduction_band_eV": 3.62}], "formation_energy_with_fermi_level_at_valence_band_top_eV": {"+2": 1.76, "+1": 2.67, "0": 5.25, "-1": 7.31, "-2": 10.79, "-3": 14.53}, "formation_energy_with_fermi_level_in_mid_gap_eV": 3.42, "growth_for_these_energies": {"favours_the_defect": "most", "chemical_potentials_from_elements_at_0_K_eV": {"B": -5.0}, "in_equilibrium_with": ["O₂ gas at 1000 K and 1 bar", "solid YBO₃ from the Materials Project", "solid Al₅O₆(BO₃) from the Materials Project"]}, "opposite_growth": {"chemical_potentials_from_elements_at_0_K_eV": {"B": -0.16}, "in_equilibrium_with": ["solid YBO₃ from the Materials Project", "solid Al₅O₆(BO₃) from the Materials Project", "solid B₆O from the Materials Project"], "adds_to_formation_energy_eV": 4.84}, "unpaired_electrons": {"+2": 1, "+1": 0, "-1": 0, "-2": 1, "-3": 0}, "capture_of_a_carrier": {"charge_before": -3, "captures": "hole", "zero_phonon_line_eV": 3.75, "relaxation_energy_eV": 1.24, "mean_phonon_energy_meV": 67, "huang_rhys_factor": 18.4, "classical_barrier_to_nonradiative_capture_eV": 1.27, "emission_peak_if_radiative_eV": 2.51, "emission_width_at_300_K_eV": 0.73}}, "ground_state": {"method": "r²SCAN", "program": "our DFT code", "energy_above_hull_meV_per_atom": 0, "magnetic_order": "none"}, "notes_on_the_results": {"notes": ["Charges from +3 to −3 were calculated, in a supercell of 120 atoms whose images lie 11.0 Å apart. There, at one mean-value k-point, away from Γ, VASP relaxed 41 defect structures with PBEsol, and then, with r²SCAN, the best at each charge that the defect held. A relaxation stops, often at its first step in the second functional, once it is predicted to gain under 4 meV more in the first or 8 meV in the second, and that gain is counted. One that runs out of steps may have up to 50 meV left. The size correction (after Kumagai and Oba) uses a static permittivity of 9.8 to 10.9 by axis. Of two sites it is on the one that is lowest at a charge of −3, by 2.44 eV in PBEsol. Its other charges were started only there, and on another site its levels may differ.", "Aligned by the mean electrostatic potential, HSE06's valence-band top lies 0.94 eV below r²SCAN's, and its conduction-band bottom 0.32 eV above r²SCAN's, whose gap is 6.11 eV with the supercell's settings. Unless it is said below, a deep level stays put while those edges move, so its depth changes by that edge's shift.", "The level (+1/−1) takes more than one electron at once (negative U), and there the charge 0 lies 0.25 eV higher. It isn't clear whether one of its orbitals shifts with a band edge from r²SCAN to HSE06, which leaves its level (+3/+2) unsettled.", "At a charge of −3, its 3 nearest O (at first 1.37 Å away) move about 0.25 Å outwards. At a charge of −2, with one unpaired electron and 88% of the atoms' spin on two O, its 3 nearest O (at first 1.37 Å away) move about 0.1 Å outwards. At a charge of −1, its 3 nearest O (at first 1.37 Å away) move by up to 0.1 Å outwards and 0.1 Å inwards, and two O have formed a bond of 1.48 Å. At a charge of +1, one O atom nearby moves 1.2 Å, into the empty site, and then has 2 O at 1.45 Å. At a charge of +2, with one unpaired electron and 85% of the atoms' spin on three O, one O atom nearby moves 1.4 Å, into the empty site, and then has 2 O at 1.36 Å.", "At a charge of −3 the defect can capture a hole from the valence-band top, which frees 3.75 eV. The atoms then move, by 2.7 amu^½ Å in mass-weighted distance, and give 1.24 eV to phonons, so the emission peaks at 2.51 eV. Of that relaxation, 0.50 eV is the correction for the cell's size, mostly for the ions' polarisation beyond it. The motion and its forces are only those within the cell. By the forces that set off that motion, the phonons' mean energy is 67 meV, and so the Huang–Rhys factor is 18. That makes the band 0.68 eV wide at half its height in the cold, and 0.73 eV at 300 K. The two states' parabolas cross 1.3 eV up, which is the classical barrier to capture without light. Any error in HSE06's gap passes into these energies. Stiff modes rule the phonons' mean energy, so the Huang–Rhys factor is a lower bound. The hole is taken from its band's edge, though by this method it first traps itself in this crystal, by 1.00 eV, which would lower the zero-phonon line by as much. In our tests in GaN, this method's emission peaks were 0.15 to 0.9 eV too low.", "At a charge of +3 at least one starting structure didn't settle, or rearranged the whole cell, and is left out. At a charge of −1 or above, the vacancy's holes can bond the anions around it in many ways. So further starting structures brought those anions together, or moved one towards the empty site. The most promising new structures, if any, were also relaxed in r²SCAN, and count where it finds them clearly lower. A still lower one isn't ruled out.", "The energy at a charge of +3 turns on whether one of its orbitals shifts with a band edge from r²SCAN to HSE06, so neither that nor its levels are settled. Whether a charge more positive than +2 is stable isn't known, since that turns on an energy that this method can't give.", "These numbers aren't settled, and are only for information. With the Fermi level at the valence-band top, the formation energy came out at 1.72 eV at a charge of +3. Counted from the valence-band top, the runs put the level (+3/+2) at 0.04 eV.", "O₂ is taken as no richer than at 1000 K and 1 bar, and all else is at 0 K. With the Fermi level less than 2.52 eV below the conduction-band bottom its energy is below zero, so it would form until it had pushed the Fermi level back.", "The size correction reaches 2.0 eV, so the energy at a charge of −3 is less sure. The level (+2/+1) lies inside r²SCAN's own valence band, and would leave the gap if it moved with that edge to HSE06's. By this method, the last hole at a charge of +2 is bound hardly more deeply, if at all, than one that traps itself in the perfect crystal, which gains 1.00 eV with its self-interaction avoided. So it may belong or pass to the host, and that charge may not be stable. Only the nearest neighbours are listed, so longer bonds may be left out. HSE06 often makes so wide a gap too narrow, by a few tenths of an eV or, in the widest, by over 2 eV, so levels may lie further from one edge or both than is given, and one just inside the true gap may be missed. The edges' error also passes into the formation energies of charged states, and of those with a shallow or localised carrier."]}, "run_times": {"this_property": ["Our DFT code, r²SCAN single point (20 atoms, 4×4×4 k-mesh): 9 s on 4 vCPUs (AMD EPYC).", "Our DFT code, HSE06 single point with band energies (20 atoms, 28 k-points, bands at 4 k-points): 42 s on 16 vCPUs (AMD EPYC).", "Our DFT code, r²SCAN single point with band energies (20 atoms, 100 k-points, bands at 4 k-points): 10 s on 4 vCPUs (AMD EPYC).", "Our DFT code, r²SCAN DFPT Γ-point phonons, permittivity and Born charges with their ground state (20 atoms, 4×4×4 k-mesh, further k-points of its own for the field's response): 20 s on 16 vCPUs (AMD EPYC).", "pydefect, finite-size charge corrections, 44 runs: 2 to 3 s each on 4 vCPUs, summing to 1.8 min.", "Its runs, timed or not, include those on the perfect crystal, and any on an element, but not those behind its hull of competing phases."]}}